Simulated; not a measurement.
{"material": "amorphous Si₄₆N₃₁C₂₃ at 2.801 g/cm³", "family": "covalent amorphous films", "design": {"base": "Si", "second": "C", "second_percent": 23, "third": "N", "third_percent": 31, "fourth": null, "fourth_percent": 0, "packing": 99}, "nominal_atomic_percent": {"C": 23.0, "N": 31.0, "Si": 46.0}, "method": "One cell of this glass, which learned potentials quenched from the melt and DFT then relaxed. One cell's values scatter about the glass's. Springs hindered gas molecules from forming while it was hot, and where there is Si they also hinder any O from bonding to C or H. The density is an input. So fast a quench leaves far more dangling bonds than a real film has, and the composition may really crystallise or unmix. VASP then calculated the cells in r²SCAN+rVV10 at one k-point, without spin. A cell counts as relaxed if no force is over 0.15 eV/Å. A learned potential proposes how the ions follow a strain or a field, and directions in which it slides are pinned. That can leave one cell's modulus a fifth too high. The moduli are Voigt's averages, an upper bound. Neighbours are counted within 0.4 Å of the sum of their covalent radii but not across four-membered rings, and their means are over the atoms other than hydrogen. The mean bond length averages each kind of bond's median, and leaves out bonds to hydrogen. The formation energy is from the elements' crystals and molecules, whose runs had their own cutoff and k-meshes, with no correction. The electrons' responses are plain r²SCAN's. The spectrum is of independent electrons on a finer mesh, with the empty bands raised by HSE06's shift. The index is at 633 nm, from ε∞ in a finite field, with that spectrum's dispersion. A defect's absorption can pull a cell's index below √ε∞.", "check_against_measurements": {"summary": "Against measurements on deposited films, at their measured densities, this method's mean error, and its root-mean-square error in a change, were: Young's modulus 15% high and 31% (9 cases, and 4 with no value); index 31% high and 76% (10 cases, and 7 with no value); dielectric constant κ 4% low and 23% (13 cases, and 1 with no value). Over amorphous materials of all sorts, they were 1% high and 2% for 50 bond lengths, and 1% high and 13% for 53 coordination numbers. The index did no better than predicting no change. No formation energy or thermal conductivity was compared.", "properties": {"Young's modulus": {"bar": "missed, with an error in a change of 31%, against a bar of 22% and 143% for predicting no change", "least_change_taken_as_resolved": "37%"}, "dielectric constant κ": {"bar": "missed, with an error in a change of 23%, against a bar of 15% and 40% for predicting no change", "least_change_taken_as_resolved": "27%"}, "mean bond length": {"bar": "missed, with an error in a change of 2.7% among films, against a bar of 2% and 22% for predicting no change", "least_change_taken_as_resolved": "4%"}, "mean coordination number": {"bar": "missed, with an error in a change of 13% (15% among films), against a bar of 10% and 69% for predicting no change", "least_change_taken_as_resolved": "17%"}}, "failed": {"refractive index": "an error in a change of 76%, against a bar of 3.5% and 18% for predicting no change"}}, "atoms_in_the_cell": {"C": 23, "N": 30, "Si": 45}, "density_g_per_cm3": 2.801, "youngs_modulus_gpa": 264.453, "mean_coordination": 3.592, "mean_bond_length_angstrom": 1.839, "formation_energy_ev_per_atom": -0.485, "pressure_gpa": -9.123, "static_dielectric_constant": 10.564, "refractive_index": 2.407, "bulk_modulus_gpa": 139.978, "shear_modulus_gpa": 111.572, "electronic_dielectric_constant": 6.069, "hse06_gap_between_levels_at_gamma_ev": 1.017, "failures": [], "structure_from_the_learned_potential": {"cubic_cell_side_angstrom": 10.514, "positions_angstrom": {"C": [[8.632, 2.898, 2.26], [4.943, 10.054, 4.268], [10.011, 9.018, 3.142], [5.634, 7.483, 2.824], [0.967, 6.475, 2.007], [3.775, 1.587, 0.004], [4.16, 6.57, 0.123], [8.837, 8.093, 0.615], [2.693, 1.008, 10.148], [8.593, 6.08, 2.875], [7.204, 10.413, 2.164], [0.1, 3.727, 4.393], [5.563, 4.237, 8.923], [5.799, 2.563, 3.28], [10.021, 6.634, 5.324], [0.064, 2.7, 9.194], [5.492, 4.722, 7.643], [1.514, 4.084, 4.4], [5.032, 1.905, 0.432], [8.095, 3.964, 5.098], [4.297, 8.894, 5.093], [9.358, 5.032, 0.128], [6.373, 4.706, 1.214]], "N": [[4.595, 2.092, 5.771], [1.743, 5.002, 10.109], [8.578, 0.689, 8.27], [1.68, 10.189, 4.621], [6.554, 9.5, 7.016], [2.696, 2.342, 7.577], [4.756, 7.596, 7.856], [4.545, 9.517, 0.866], [2.062, 7.533, 4.067], [7.665, 8.601, 4.528], [7.676, 2.593, 10.033], [8.913, 4.83, 7.701], [3.084, 1.725, 3.145], [3.441, 4.225, 1.879], [9.711, 0.9, 5.622], [1.26, 4.665, 7.329], [5.724, 1.387, 8.199], [0.91, 3.102, 1.496], [2.048, 9.587, 1.866], [9.35, 8.93, 6.843], [0.411, 1.101, 3.091], [10.509, 6.83, 8.449], [2.566, 8.765, 9.462], [1.658, 8.363, 6.756], [7.38, 6.804, 6.54], [7.078, 6.606, 9.265], [6.784, 9.849, 9.843], [3.685, 10.218, 7.413], [0.852, 0.191, 8.005], [9.623, 0.712, 0.653]], "Si": [[2.908, 9.737, 0.361], [9.029, 7.619, 3.96], [9.088, 1.564, 9.686], [6.704, 5.865, 2.763], [9.619, 2.724, 5.603], [10.266, 3.722, 7.599], [6.029, 2.542, 9.417], [4.432, 7.119, 4.313], [2.413, 8.777, 5.221], [6.369, 9.213, 3.495], [5.05, 3.423, 1.747], [8.564, 5.508, 6.123], [2.003, 0.396, 3.072], [9.033, 5.937, 9.019], [7.283, 1.697, 2.679], [5.765, 5.542, 10.221], [5.17, 7.882, 1.079], [7.992, 3.843, 0.728], [1.536, 1.646, 8.706], [1.205, 8.236, 2.63], [10.179, 1.916, 1.836], [5.917, 0.026, 0.682], [9.076, 4.309, 3.544], [9.778, 0.066, 7.196], [7.739, 8.517, 6.227], [3.435, 7.268, 9.019], [4.856, 9.036, 6.853], [1.063, 6.033, 4.081], [9.007, 9.682, 1.523], [4.581, 1.381, 4.173], [6.914, 0.097, 8.291], [0.038, 7.648, 6.869], [4.15, 1.362, 7.263], [0.456, 3.962, 0.037], [2.67, 5.586, 0.95], [1.55, 5.866, 8.581], [6.123, 6.496, 7.685], [9.595, 6.506, 1.322], [2.134, 9.543, 7.944], [2.417, 3.778, 6.373], [4.762, 3.916, 6.036], [7.215, 8.136, 10.357], [2.239, 3.252, 2.732], [10.472, 10.506, 4.314], [6.351, 4.108, 4.372]]}}, "structure_relaxed_by_dft": {"cubic_cell_side_angstrom": 10.514, "positions_angstrom": {"C": [[8.624, 2.9, 2.271], [4.952, 10.071, 4.251], [10.003, 9.003, 3.131], [5.633, 7.491, 2.837], [0.966, 6.449, 2.028], [3.782, 1.559, 0.01], [4.142, 6.569, 0.139], [8.842, 8.084, 0.61], [2.684, 1.028, 10.14], [8.588, 6.064, 2.889], [7.206, 10.434, 2.133], [0.092, 3.767, 4.451], [5.549, 4.256, 8.914], [5.772, 2.582, 3.268], [10.031, 6.647, 5.319], [0.06, 2.709, 9.21], [5.479, 4.702, 7.616], [1.558, 4.098, 4.415], [5.024, 1.932, 0.426], [8.079, 3.97, 5.105], [4.321, 8.879, 5.108], [9.346, 5.023, 0.139], [6.359, 4.705, 1.219]], "N": [[4.573, 2.1, 5.759], [1.724, 5.022, 10.121], [8.584, 0.697, 8.265], [1.693, 10.171, 4.606], [6.561, 9.497, 7.019], [2.706, 2.359, 7.571], [4.755, 7.594, 7.876], [4.558, 9.508, 0.831], [2.077, 7.532, 4.057], [7.664, 8.593, 4.524], [7.664, 2.594, 10.035], [8.917, 4.831, 7.699], [3.079, 1.731, 3.125], [3.423, 4.229, 1.884], [9.72, 0.886, 5.61], [1.263, 4.668, 7.342], [5.725, 1.386, 8.186], [0.903, 3.11, 1.511], [2.065, 9.57, 1.862], [9.352, 8.932, 6.846], [0.41, 1.066, 3.071], [10.513, 6.824, 8.449], [2.564, 8.774, 9.456], [1.669, 8.357, 6.755], [7.381, 6.806, 6.538], [7.073, 6.606, 9.272], [6.79, 9.833, 9.82], [3.686, 10.224, 7.419], [0.858, 0.203, 7.999], [9.624, 0.72, 0.645]], "Si": [[2.914, 9.733, 0.363], [9.027, 7.607, 3.951], [9.091, 1.566, 9.686], [6.701, 5.862, 2.762], [9.626, 2.731, 5.576], [10.266, 3.714, 7.598], [6.032, 2.548, 9.396], [4.435, 7.107, 4.312], [2.439, 8.767, 5.219], [6.368, 9.23, 3.492], [5.015, 3.428, 1.747], [8.587, 5.51, 6.105], [2.021, 0.394, 3.06], [9.049, 5.925, 9.033], [7.258, 1.72, 2.659], [5.756, 5.553, 10.234], [5.174, 7.873, 1.082], [7.98, 3.839, 0.744], [1.537, 1.669, 8.694], [1.203, 8.224, 2.626], [10.175, 1.921, 1.848], [5.934, 0.009, 0.668], [9.102, 4.296, 3.573], [9.784, 0.072, 7.187], [7.743, 8.517, 6.225], [3.437, 7.279, 9.037], [4.86, 9.032, 6.86], [1.073, 6.022, 4.116], [9.009, 9.685, 1.513], [4.578, 1.368, 4.159], [6.926, 0.099, 8.278], [0.041, 7.649, 6.865], [4.148, 1.364, 7.25], [0.444, 3.965, 0.055], [2.644, 5.595, 0.985], [1.546, 5.87, 8.593], [6.121, 6.492, 7.677], [9.59, 6.492, 1.336], [2.134, 9.55, 7.936], [2.421, 3.813, 6.356], [4.754, 3.903, 6.034], [7.215, 8.13, 10.348], [2.219, 3.265, 2.774], [10.483, 10.485, 4.304], [6.341, 4.085, 4.386]]}}, "run_times": ["melt and quenches on learned NEPs in LAMMPS, and an anneal on PET-MAD-S 1.6, 6 runs (98 to 102 atoms): 4,656 to 4,943 s each on 4 vCPUs (AMD EPYC).", "r²SCAN+rVV10 relaxation in VASP, 6 runs (98 to 102 atoms): 278 to 1,289 s each on 16 vCPUs (AMD EPYC, Intel Xeon).", "r²SCAN response to a field in VASP, 4 runs (98 to 102 atoms): 565 to 1,385 s each on 16 vCPUs (AMD EPYC, Intel Xeon).", "r²SCAN+rVV10 force constants in VASP, 4 runs (98 to 102 atoms): 331 to 681 s each on 16 vCPUs (Intel Xeon).", "r²SCAN+rVV10 elastic constants in VASP, 6 runs (98 to 102 atoms): 484 to 839 s each on 16 vCPUs (AMD EPYC, Intel Xeon).", "HSE06 levels in VASP, 4 runs (98 to 102 atoms): 96 to 146 s each on 16 vCPUs (AMD EPYC, Intel Xeon).", "r²SCAN optical spectrum in VASP, 4 runs (98 to 102 atoms): 426 to 528 s each on 16 vCPUs (AMD EPYC)."]}